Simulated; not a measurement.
{"formula": "GdMn2O5", "space_group": "Pbam", "property": "electric field gradients and quadrupole couplings", "method": {"name": "r²SCAN+U (U = 1.7 eV on Mn)", "program": "dft", "known_error": "In our tests on 74 crystals, none a known magnet or with a U, 83 quadrupole couplings lay typically 10% from the measured ones, but small ones can be far off, and in four salts with nearly degenerate d orbitals Fe's Mössbauer splittings were mostly 1.6 to 3 times too large."}, "notes": ["The gradients are for atoms at rest. Vzz is the tensor's principal value of largest size. A coupling is the size of eQVzz/h, for the isotope's tabulated quadrupole moment Q (Stone, IAEA, INDC(NDS)-0833, 2021). A site's number counts its element's sites in the structure's order.", "Spin–orbit coupling is left out, which can move the gradients at and beside Gd. In our tests it moved some heavy elements' by next to nothing, and Bi's in Bi₂Se₃ by over half.", "The gradient at Gd is less sure than the known error says: in our tests on three metals, Gd's was 0.4 to 1.6 times the measured one.", "The remaining notes are on the crystal's structure and ground state.", "In our tests on oxides, the gap in r²SCAN with a U missed measured ones by 0.5 eV on average, and was about as often too wide as too narrow.", "r²SCAN+U can choose the wrong magnetic order, or give one to a crystal that really has none."], "caution": "Some of these results are doubtful; see the notes after them.", "structure": {"cell": {"a": 7.352, "b": 8.552, "c": 5.701}, "sites": [["Gd", "4g", 0.1388, 0.3281, 0], ["Mn", "4e", 0, 0, 0.2558], ["Mn", "4h", 0.0881, 0.6501, 0.5], ["O", "4f", 0, 0.5, 0.2741], ["O", "4g", 0.1605, 0.0542, 0], ["O", "4h", 0.1513, 0.0657, 0.5], ["O", "8i", 0.1029, 0.7943, 0.2454]], "relaxed_in": "r²SCAN+U (U = 1.7 eV on Mn)", "starting_structure": "a measured one from the Crystallography Open Database"}, "values": {"sites": {"Gd": {"Vzz_1e21_V_per_m2": 11.9, "asymmetry": 0.31, "isotope": "155Gd", "quadrupole_coupling_size_MHz": 365, "highest_NQR_line_MHz": 186}, "Mn1": {"Vzz_1e21_V_per_m2": -1.1, "asymmetry": 0.95, "Vzz_axis": "at 43° to its shortest bond (to O)", "isotope": "55Mn", "quadrupole_coupling_size_MHz": 8.8, "highest_NQR_line_MHz": 2.34}, "Mn2": {"Vzz_1e21_V_per_m2": 0.53, "asymmetry": 0.71, "Vzz_axis": "at 50° to its shortest bond (to O)", "isotope": "55Mn", "quadrupole_coupling_size_MHz": 4.24, "highest_NQR_line_MHz": 1.18}, "O1": {"Vzz_1e21_V_per_m2": -3.74, "asymmetry": 0.14, "isotope": "17O", "quadrupole_coupling_size_MHz": 2.32, "highest_NQR_line_MHz": 0.692}, "O2": {"Vzz_1e21_V_per_m2": -5.13, "asymmetry": 0.78, "isotope": "17O", "quadrupole_coupling_size_MHz": 3.17, "highest_NQR_line_MHz": 0.87}, "O3": {"Vzz_1e21_V_per_m2": -10.2, "asymmetry": 0.02, "isotope": "17O", "quadrupole_coupling_size_MHz": 6.3, "highest_NQR_line_MHz": 1.89}, "O4": {"Vzz_1e21_V_per_m2": 5.89, "asymmetry": 0.53, "isotope": "17O", "quadrupole_coupling_size_MHz": 3.64, "highest_NQR_line_MHz": 1.04}}}, "ground_state": {"method": "r²SCAN+U", "program": "dft", "energy_above_hull_meV_per_atom": 0, "magnetic_order": "antiferromagnetic"}, "notes_on_the_results": {"notes": ["By Löwdin's projections, Mn1's d orbitals hold 4.97 electrons, and dxy + dx²−y² − (dxz + dyz)/2 − dz² is +0.02, with z along the axis of Vzz; Mn2's d orbitals hold 5.04 electrons, and dxy + dx²−y² − (dxz + dyz)/2 − dz² is +0.17, with z along the axis of Vzz. These counts move charge from anions to cations, so they compare only between sites with like neighbours, and to about 0.03 electron. A positive imbalance makes Vzz more positive, but uneven p orbitals, which aren't counted, often outweigh it.", "The gradients are those of the magnetic state, whose order, uneven filling of the orbitals or slight distortion can give a site a gradient or an asymmetry that the structure's symmetry forbids. Where it makes a site's atoms differ, the largest is given. Vzz runs from +0.38 to +0.53 at Mn2 and from −10.2 to −9.3 at O3. An NQR line leaves out the hyperfine field of that order, which would split it.", "Where the asymmetry is near 1, Vzz's sign and axis say little.", "The remaining notes are on the crystal's structure and ground state.", "The electrons with a U may settle in several states, and this is the lowest that a search found in this cell."]}, "run_times": {"this_property": ["r²SCAN+U single point with electric field gradients (64 atoms, 60 k-points, spin-polarised): 11 min on 16 vCPUs (Intel Xeon).", "r²SCAN+U single point (64 atoms, 60 k-points, spin-polarised): 12 min on 16 vCPUs (Intel Xeon).", "Together these used 6.1 vCPU-hours."]}}